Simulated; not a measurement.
{"material": "amorphous SiO₂/largely crystalline HfO₂ with an oxide layer of Te", "family": "dipole layers between amorphous silica and largely crystalline hafnia", "design": {"dopant": "Te", "codopant": null, "share": 50}, "added_cations_1e14_per_cm2": {"Te": 7.26}, "method": "Learned potentials made this structure. NEP89 quenched the two films, and PET-MAD relaxed them, and then, with every mass set to 25 u, melted the middle of the stack at 5000 K, held it at 3200 K for 4.5 ps, cooled it to 1400 K in 9 ps and then to 100 K, and relaxed it. r²SCAN at 500 eV (PAW, Γ point, dipole correction) then relaxed it for up to 12 steps, towards 0.12 eV/Å. Atoms tagged 0 stayed where the potentials put them, and those tagged 2 moved as one body. The undoped stacks' and crystalline oxides' values were calculated beforehand in the DFT code, with the same PAW files. A threshold shift is the vacuum step of a blank, which is the same stack with a layer of HfO₂, less this stack's.", "check_against_measurements": "This method missed its check: for six elements, differences between mean shifts were 0.32 V off, where 0.25 was allowed and predicting no change gives 0.44. That supports a large change's direction, and not its size. The other quantities are unchecked. No measured shift was compared for Te.", "limits": "There is no silicon channel, gate metal or fixed charge, and the layer was put at the interface by hand. The potentials have no explicit long-range electrostatics. PET-MAD's energies favour large dipoles more than r²SCAN's do, so it probably exaggerates differences between layers. The slab's free faces can set its gap. The melt's height is fixed by an assumed volume for each oxide, which the added thickness mostly repeats.", "note": "This is one small glass. Its step scatters from glass to glass by 0.6 to 1.2 V, depending on the layer, so only the mean of many is a prediction. A state's shares are as the DFT code divides it among the atoms, and another division would give other shares.", "zero_of_the_shifts": "The blank only adds HfO₂ to HfO₂, which should shift nothing, yet its vacuum step lies 0.26 ± 0.05 V from that of the stack with no layer, for an unknown cause. So the zero of these shifts is unsure by about that much, and those from the blank were mostly more negative than the measured ones.", "threshold_shift_of_all_cells_V": {"mean": -0.907, "standard_error": 0.072, "cells": 128, "mean_from_the_stack_with_no_layer": -0.642}, "r2SCAN": {"vacuum_step_hafnia_less_silica_eV": -0.314, "slab_gap_eV": 3.223, "highest_filled_state_shares": {"O": 0.94, "Si": 0.0, "Hf": 0.05, "Te": 0.01}, "lowest_empty_state_shares": {"O": 0.43, "Si": 0.0, "Hf": 0.03, "Te": 0.54}, "threshold_shift_V": -1.274, "largest_force_left_eV_per_angstrom": 0.072, "dopants": {"Te": {"effective_coordination_number": 3.03, "oxygen_bond_angstrom": 1.895, "share_of_its_oxygens_on_Si": 0.1, "share_of_its_oxygens_on_Hf": 0.62}}, "Si_O_Si_bridges": 47, "oxygens_on_one_Si": 2, "O_O_bonds": 0}, "structure_from_the_learned_potentials": {"cell_angstrom": [10.5, 10.5, 30.0], "elements": "O Si O O Si O O O O O O O Si Si O O Si Si O O Si O O O O O O Si Si O Si Si O Si Si Si O Si O O O Si Si O O O O O Si Si O O Si Si O O O O O O Si O O O O Si O O O O Si O O O O Hf O O Hf O O O O O O O Hf O O O O O O Hf O O O O Hf O O O Hf Hf O O Hf Hf O O O O O O O O Hf O Hf O Hf Hf O Hf O Hf O Hf O Hf Hf O Hf O O Hf O Hf Hf O O Hf O Hf Te Te O Te O O Te O O Te O Te O O O Te O O O O Te O O O", "tags": "111010100010011100000100100111111011000101011111000100100001010010110010122222112211112221212122112212111122211111121222122221212111212122211211111111111111111111111111", "positions_angstrom": [[2.193, 5.232, 9.947], [1.526, 7.696, 11.637], [0.17, 1.287, 10.706], [10.174, 3.996, 5.227], [4.598, 1.297, 11.509], [6.128, 1.006, 5.705], [5.418, 1.317, 10.096], [4.032, 7.667, 8.328], [0.287, 7.834, 7.543], [8.171, 8.088, 7.893], [3.916, 2.58, 19.137], [9.475, 1.37, 5.618], [5.433, 10.312, 6.6], [3.143, 4.032, 9.454], [9.694, 8.375, 9.871], [8.708, 10.088, 11.524], [9.619, 8.668, 8.293], [2.504, 10.096, 6.861], [2.319, 4.42, 5.606], [2.261, 8.677, 6.059], [0.765, 8.012, 5.999], [6.788, 6.939, 9.925], [1.303, 0.606, 6.488], [10.314, 9.224, 5.388], [8.194, 7.468, 11.979], [5.412, 8.695, 6.282], [7.575, 3.194, 5.529], [0.938, 4.842, 10.869], [4.353, 8.865, 11.958], [4.432, 4.112, 10.432], [6.707, 6.837, 11.533], [9.018, 1.108, 11.005], [10.204, 4.411, 9.898], [4.936, 7.294, 7.024], [5.007, 4.208, 11.965], [1.584, 2.102, 10.893], [6.409, 2.52, 7.832], [6.594, 1.3, 8.893], [6.242, 6.45, 7.472], [2.218, 2.676, 9.496], [8.523, 5.543, 8.451], [9.277, 8.594, 11.423], [10.264, 0.127, 6.272], [8.05, 1.305, 9.659], [1.24, 3.489, 11.759], [2.894, 8.171, 12.44], [7.346, 1.129, 14.855], [5.563, 7.808, 12.187], [9.132, 2.937, 5.936], [0.816, 5.0, 5.86], [6.099, 10.469, 8.082], [1.905, 7.911, 10.08], [6.217, 2.586, 6.206], [9.75, 4.507, 8.325], [8.761, 5.687, 15.788], [9.269, 3.171, 7.54], [0.504, 5.069, 7.458], [4.152, 6.164, 6.148], [0.719, 6.55, 5.295], [4.183, 9.128, 10.378], [3.755, 4.588, 6.378], [3.98, 4.759, 13.074], [2.544, 9.824, 8.453], [3.454, 4.271, 7.942], [0.23, 8.525, 12.191], [7.463, 6.754, 8.464], [5.224, 2.6, 12.304], [8.554, 2.09, 12.188], [3.888, 0.28, 6.458], [4.923, 3.544, 5.88], [3.144, 8.592, 9.287], [9.679, 10.195, 7.735], [8.831, 0.784, 21.061], [2.806, 2.532, 22.753], [0.081, 2.524, 22.947], [4.21, 7.774, 23.243], [2.839, 0.775, 24.704], [8.09, 0.776, 24.704], [2.11, 4.377, 17.736], [2.407, 4.007, 15.696], [0.074, 6.02, 22.952], [8.084, 4.275, 24.718], [1.569, 7.813, 20.29], [3.677, 6.275, 15.248], [2.602, 6.363, 18.12], [7.336, 4.91, 18.861], [9.457, 4.271, 23.243], [2.834, 4.272, 24.713], [0.4, 0.769, 24.762], [1.873, 4.41, 19.874], [2.798, 6.018, 22.756], [6.757, 4.332, 21.144], [8.048, 6.018, 22.757], [5.431, 4.133, 19.624], [8.057, 2.534, 22.757], [0.081, 9.519, 22.944], [9.507, 9.258, 19.07], [9.215, 6.4, 18.831], [1.548, 2.523, 24.335], [8.087, 7.772, 24.708], [9.264, 7.689, 21.205], [5.646, 7.778, 24.773], [3.363, 7.647, 16.694], [5.25, 8.079, 19.465], [5.523, 0.886, 17.191], [6.447, 2.23, 19.658], [4.21, 4.275, 23.242], [6.799, 2.526, 24.34], [5.327, 9.523, 22.951], [3.759, 8.973, 15.031], [0.328, 4.916, 17.463], [5.102, 7.823, 17.496], [6.929, 7.574, 20.396], [9.34, 4.294, 21.125], [6.412, 9.895, 19.704], [0.396, 7.772, 24.768], [8.866, 4.531, 17.533], [5.65, 0.775, 24.765], [9.462, 7.77, 23.24], [5.643, 4.275, 24.772], [8.105, 5.915, 20.619], [4.216, 0.777, 23.239], [2.835, 7.772, 24.71], [6.794, 6.024, 24.343], [5.332, 2.527, 22.95], [5.054, 0.826, 19.173], [5.324, 6.026, 22.956], [8.188, 9.339, 20.623], [2.805, 9.522, 22.754], [2.848, 6.12, 20.485], [2.558, 2.513, 20.592], [9.237, 2.777, 18.895], [1.547, 9.519, 24.335], [1.93, 9.21, 16.835], [8.057, 9.522, 22.756], [8.115, 2.697, 20.686], [0.393, 4.27, 24.769], [9.467, 0.771, 23.238], [6.797, 9.524, 24.337], [4.02, 0.822, 21.087], [10.112, 0.792, 14.278], [1.543, 6.019, 24.339], [3.984, 7.945, 21.127], [2.515, 9.604, 20.68], [5.731, 4.456, 15.978], [10.31, 1.601, 17.811], [7.274, 3.597, 16.554], [8.883, 2.126, 14.214], [6.301, 5.277, 11.939], [1.481, 0.798, 20.493], [10.485, 7.773, 18.435], [4.691, 6.069, 19.652], [3.788, 9.626, 19.099], [2.212, 10.06, 15.125], [3.98, 4.187, 21.168], [5.36, 0.979, 15.336], [4.708, 4.367, 17.543], [1.026, 6.788, 15.252], [3.155, 1.108, 15.583], [9.678, 7.177, 15.109], [9.709, 2.706, 16.411], [4.771, 10.398, 12.416], [1.462, 2.401, 18.175], [5.057, 2.877, 15.114], [2.436, 5.232, 14.292], [0.895, 6.165, 11.833], [2.918, 1.361, 11.499], [9.524, 8.231, 16.666]]}, "structure_after_r2SCAN": {"cell_angstrom": [10.5, 10.5, 30.0], "elements": "O Si O O Si O O O O O O O Si Si O O Si Si O O Si O O O O O O Si Si O Si Si O Si Si Si O Si O O O Si Si O O O O O Si Si O O Si Si O O O O O O Si O O O O Si O O O O Si O O O O Hf O O Hf O O O O O O O Hf O O O O O O Hf O O O O Hf O O O Hf Hf O O Hf Hf O O O O O O O O Hf O Hf O Hf Hf O Hf O Hf O Hf O Hf Hf O Hf O O Hf O Hf Hf O O Hf O Hf Te Te O Te O O Te O O Te O Te O O O Te O O O O Te O O O", "tags": "111010100010011100000100100111111011000101011111000100100001010010110010122222112211112221212122112212111122211111121222122221212111212122211211111111111111111111111111", "positions_angstrom": [[2.277, 5.222, 10.006], [1.57, 7.697, 11.627], [0.228, 1.288, 10.624], [10.174, 3.996, 5.227], [4.63, 1.33, 11.484], [6.128, 1.006, 5.705], [5.402, 1.358, 10.051], [4.032, 7.667, 8.328], [0.287, 7.834, 7.543], [8.171, 8.088, 7.893], [4.655, 3.201, 18.924], [9.475, 1.37, 5.618], [5.433, 10.312, 6.6], [3.22, 4.039, 9.47], [9.704, 8.418, 9.868], [8.774, 10.157, 11.55], [9.619, 8.668, 8.293], [2.504, 10.096, 6.861], [2.319, 4.42, 5.606], [2.261, 8.677, 6.059], [0.765, 8.012, 5.999], [6.817, 6.977, 9.927], [1.303, 0.606, 6.488], [10.314, 9.224, 5.388], [8.254, 7.525, 11.975], [5.412, 8.695, 6.282], [7.575, 3.194, 5.529], [0.98, 4.851, 10.878], [4.406, 8.888, 12.013], [4.579, 4.153, 10.346], [6.778, 6.881, 11.535], [9.084, 1.162, 10.973], [10.255, 4.437, 9.88], [4.936, 7.294, 7.024], [5.14, 4.241, 11.884], [1.622, 2.107, 10.911], [6.409, 2.52, 7.832], [6.594, 1.3, 8.893], [6.242, 6.45, 7.472], [2.309, 2.681, 9.537], [8.523, 5.543, 8.451], [9.324, 8.655, 11.419], [10.264, 0.127, 6.272], [8.048, 1.308, 9.662], [1.241, 3.489, 11.758], [2.939, 8.155, 12.426], [8.158, 1.542, 14.877], [5.624, 7.823, 12.19], [9.132, 2.937, 5.936], [0.816, 5.0, 5.86], [6.099, 10.469, 8.082], [1.924, 7.901, 10.065], [6.217, 2.586, 6.206], [9.75, 4.507, 8.325], [9.41, 6.387, 15.687], [9.269, 3.171, 7.54], [0.504, 5.069, 7.458], [4.152, 6.164, 6.148], [0.719, 6.55, 5.295], [4.2, 9.116, 10.411], [3.755, 4.588, 6.378], [4.044, 4.854, 12.886], [2.544, 9.824, 8.453], [3.454, 4.271, 7.942], [0.292, 8.572, 12.146], [7.463, 6.754, 8.464], [5.286, 2.638, 12.257], [8.718, 2.23, 12.114], [3.888, 0.28, 6.458], [4.923, 3.544, 5.88], [3.168, 8.604, 9.304], [9.679, 10.195, 7.735], [9.605, 1.41, 20.867], [3.625, 3.158, 22.57], [0.899, 3.15, 22.765], [5.029, 8.4, 23.061], [3.657, 1.401, 24.522], [8.908, 1.402, 24.522], [2.845, 4.857, 17.647], [3.124, 4.308, 15.646], [0.893, 6.646, 22.77], [8.903, 4.901, 24.536], [2.393, 8.394, 20.111], [4.244, 6.588, 15.012], [3.331, 6.858, 17.845], [8.131, 5.537, 18.655], [10.276, 4.897, 23.061], [3.653, 4.898, 24.531], [1.218, 1.395, 24.58], [2.649, 4.99, 19.751], [3.616, 6.644, 22.573], [7.552, 4.972, 20.937], [8.866, 6.644, 22.575], [6.226, 4.756, 19.421], [8.875, 3.16, 22.575], [0.899, 10.145, 22.762], [10.372, 9.908, 18.981], [10.071, 7.012, 18.672], [2.366, 3.149, 24.153], [8.905, 8.398, 24.526], [10.037, 8.312, 21.024], [6.464, 8.404, 24.59], [4.067, 8.073, 16.419], [6.025, 8.686, 19.209], [6.226, 1.471, 16.979], [7.208, 2.856, 19.48], [5.029, 4.901, 23.06], [7.617, 3.152, 24.158], [6.145, 10.149, 22.769], [4.257, 9.219, 14.564], [1.084, 5.404, 17.266], [5.778, 8.386, 17.229], [7.725, 8.182, 20.119], [10.137, 4.903, 20.928], [7.205, 10.509, 19.466], [1.214, 8.398, 24.585], [9.615, 5.139, 17.318], [6.469, 1.401, 24.583], [10.281, 8.396, 23.058], [6.462, 4.901, 24.589], [8.922, 6.547, 20.433], [5.034, 1.403, 23.057], [3.653, 8.397, 24.528], [7.613, 6.65, 24.161], [6.15, 3.153, 22.768], [5.831, 1.449, 18.984], [6.142, 6.652, 22.774], [8.957, 9.965, 20.444], [3.623, 10.148, 22.572], [3.653, 6.702, 20.351], [3.361, 3.086, 20.457], [9.945, 3.348, 18.655], [2.365, 10.145, 24.153], [2.803, 9.74, 16.643], [8.875, 10.148, 22.573], [8.896, 3.32, 20.502], [1.211, 4.896, 24.587], [10.286, 1.397, 23.055], [7.615, 10.149, 24.155], [4.842, 1.462, 20.9], [10.782, 1.262, 13.888], [2.361, 6.645, 24.157], [4.818, 8.553, 20.931], [3.331, 10.19, 20.513], [6.52, 4.976, 15.732], [10.996, 2.16, 17.596], [8.069, 4.165, 16.316], [9.51, 2.539, 13.975], [6.433, 5.3, 11.92], [2.298, 1.378, 20.393], [11.277, 8.419, 18.279], [5.431, 6.681, 19.412], [4.59, 10.246, 18.932], [2.906, 10.497, 14.895], [4.797, 4.807, 20.982], [6.128, 1.471, 15.136], [5.554, 4.925, 17.309], [1.541, 7.505, 15.078], [3.975, 1.477, 15.263], [10.233, 7.943, 15.042], [10.488, 3.221, 16.146], [4.865, 10.449, 12.351], [2.146, 2.9, 18.057], [5.904, 3.373, 14.854], [2.878, 5.53, 14.286], [0.924, 6.176, 11.836], [2.956, 1.382, 11.543], [10.18, 8.935, 16.638]]}, "run_times": ["melt and quench of 2 cells with the learned potential PET-MAD, 64 runs (168 atoms): 2,813 to 6,024 s each on 4 vCPUs (AMD EPYC, Intel Xeon).", "r²SCAN relaxation, 128 runs (168 atoms): 122 to 810 s each on 16 vCPUs (AMD EPYC, Intel Xeon).", "HSE06 single point, 4 runs (168 atoms): 427 to 714 s each on 16 vCPUs (AMD EPYC, Intel Xeon)."]}